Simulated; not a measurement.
{"formula": "Co2CrAl", "space_group": "Fm-3m", "property": "optical response and colour of a metal", "method": {"name": "r²SCAN", "program": "dft", "known_error": "In our tests on 21 metals, its reflectance near 633 nm missed the measured one by 4 percentage points in the median, but by 19 to 28 in copper, TiN and AuAl₂, and in an earlier test by 38 in VN."}, "notes": ["The spectrum is that of independent particles, without local fields or spin–orbit coupling. The free electrons' damping isn't calculated, but taken as 0.1 eV. The transitions between bands are smeared by 0.1 eV, and their lifetimes, which would smooth peaks and dips, are left out.", "A reflectance is a flat surface's at normal incidence, and the colour is that of its mirror reflection in daylight. They and ε are means over polarisations. The film is free-standing and has that mean ε, and the sunlight is AM1.5G. The sphere is far smaller than the wavelength, and a value for a range is a mean over photon energy.", "These are the figures of the magnetic order that is given, and can change much with that order. The plasma energy and colour can be far off if the moments are false.", "The lowest plasmon is taken as the first energy at which ε₁ rises through zero with an ε₂ under 2, or under 5 if that zero is sharp. The strongest peak of energy loss can lie far higher. Over 8 eV ε₁ often grazes zero, so the plasmon can be many eV wide, and another zero could have counted. Its energy hasn't been tested against measurement.", "The remaining notes are on the crystal's structure and ground state.", "r²SCAN puts the magnetic metals Cr, Fe and Co too low in energy beside many of their compounds, so one that has been made can seem unstable, most of all where that element is among its competing phases.", "r²SCAN can give a metal moments that are too large, or that the real one lacks, and can choose the wrong order."], "values": {"unscreened_plasma_energy_of_free_electrons_eV": 2.84, "lowest_plasmon_eV": 17.19, "interband_onset_eV": null, "reflectance_percent": {"450 nm": 62, "550 nm": 54, "633 nm": 48, "650 nm": 48}, "permittivity_at_633_nm": {"ε1": 19, "ε2": 18}, "interband_ε2": {"0.5 eV": 61, "0.75 eV": 44, "1 eV": 25, "1.25 eV": 16, "1.5 eV": 15, "2 eV": 19, "3 eV": 40, "5 eV": 4.9}, "colour_CIELAB": {"L*": 78, "a*": -3, "b*": -8, "C*": 8}, "sunlight_absorbed_by_an_opaque_piece_percent": 46, "daylight_through_a_10_nm_film_percent": 15, "absorption_of_a_small_sphere_in_water_um2_per_um3": {"400 to 700 nm": 5.8, "700 to 1350 nm": 4.8}, "mean_interband_ε2_from_800_to_2500_nm": 29}, "structure": {"cell": {"a": 5.665}, "sites": [["Co", "8c", 0.25, 0.25, 0.25], ["Cr", "4a", 0, 0, 0], ["Al", "4b", 0.5, 0.5, 0.5]], "relaxed_in": "r²SCAN", "starting_structure": "a calculated one from the Materials Project"}, "ground_state": {"method": "r²SCAN", "program": "dft", "energy_above_hull_meV_per_atom": 73, "magnetic_order": "ferromagnetic"}, "notes_on_the_results": {"notes": ["The mean ε₁ first rises through zero at 0.35 eV, but with an ε₂ of 76 that is too damped to count as a plasmon. The lowest zero that is sharp, or has little loss, is the plasmon at 17.19 eV.", "Up to 8 eV, the mean ε₂ of the transitions between bands has local peaks of 41 at 2.9 eV and 7.2 at 6.4 eV. It is already over 1 at 0.3 eV, the lowest energy that is looked at, so no onset is given. A clear window, in which it stays under 1 just above the plasmon, is looked for only where the plasmon lies under 5 eV.", "Between 0.5 and 5 eV, a small sphere of it in water absorbs with its most prominent peak at 4.88 eV, where its cross-section for each volume is 100 μm² per μm³ and ε is −2.5 + 5.0i. The sphere's plasmon needs ε₁ near −3.5 and a small ε₂."]}, "run_times": {"this_property": ["r²SCAN single point with independent-particle optics (4 atoms, 6,912 k-points, 31 empty bands, spin-polarised): 9.6 min on 4 vCPUs (Intel Xeon)."]}}